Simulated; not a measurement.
{"formula": "C7H10N2O5", "space_group": "P2_1", "property": "Bader charges", "method": {"name": "r²SCAN+rVV10, with Bader's analysis of the density", "program": "our DFT code", "known_error": "In our tests on over 100 crystals, our DFT code's and VASP's mean charges of an element differed by 0.01 e in the median, and by about 0.3 e at most, in perchlorates, where our DFT code's match a calculation with all the electrons."}, "notes": ["Sites are numbered by element in the order of the structure's list, and are given only where an element's atoms differ by 0.05 e or more.", "A Bader charge is not an oxidation state: in a salt it's usually smaller, and in an alloy it also counts how the atoms share the space.", "Our own script averages the atoms' charges, and gives any maximum of the density on a bond between two like atoms of a non-metal or metalloid to those atoms.", "The remaining notes are on the crystal's structure and ground state.", "In a crystal of molecules, the gap in r²SCAN+rVV10 was typically 35 to 45% narrower than by G₀W₀ in our tests."], "values": {"mean_charges_e": {"C": 0.6, "H": 0.34, "O": -1.17, "N": -0.88}, "charges_of_unlike_sites_e": {"C1": 0.28, "C2": 1.78, "C3": 0.05, "C4": 0.05, "C5": 1.27, "C6": 0.48, "C7": 0.31, "H1": 0.09, "H2": 0.07, "H3": 0.11, "H4": 0.63, "H5": 0.66, "H6": 0.64, "H7": 0.53, "H8": 0.05, "H9": 0.12, "H10": 0.52, "O1": -1.27, "O2": -1.25, "O3": -1.28, "O4": -0.79, "O5": -1.27, "N1": -0.65, "N2": -1.12}, "mean_basin_volumes_Å3": {"C": 7.5, "H": 3.7, "O": 16.2, "N": 11.8}}, "structure": {"cell": {"a": 6.79, "b": 6.375, "c": 9.098, "beta": 100.21}, "sites": [["C", "2a", 0.1717, 0, 0.3192], ["C", "2a", 0.1845, 0.8599, 0.4571], ["C", "2a", 0.2082, 0.8823, 0.1797], ["C", "2a", 0.2378, 0.0385, 0.064], ["C", "2a", 0.2507, 0.0224, 0.9098], ["C", "2a", 0.2737, 0.244, 0.0939], ["C", "2a", 0.2883, 0.346, 0.2412], ["H", "2a", 0.0231, 0.0718, 0.297], ["H", "2a", 0.0802, 0.7804, 0.1424], ["H", "2a", 0.1522, 0.4306, 0.2538], ["H", "2a", 0.2223, 0.5193, 0.5602], ["H", "2a", 0.2496, 0.8747, 0.7229], ["H", "2a", 0.2991, 0.3465, 0.6867], ["H", "2a", 0.3139, 0.2411, 0.4589], ["H", "2a", 0.3411, 0.7827, 0.2064], ["H", "2a", 0.415, 0.4527, 0.2657], ["H", "2a", 0.4617, 0.109, 0.3628], ["O", "2a", 0.0816, 0.6966, 0.4433], ["O", "2a", 0.2265, 0.8486, 0.8305], ["O", "2a", 0.2987, 0.9226, 0.5737], ["O", "2a", 0.3049, 0.3508, 0.9737], ["O", "2a", 0.3357, 0.4283, 0.6031], ["N", "2a", 0.2896, 0.2067, 0.854], ["N", "2a", 0.3192, 0.1752, 0.3542]], "relaxed_in": "r²SCAN+rVV10", "starting_structure": "a measured one from the Crystallography Open Database"}, "ground_state": {"method": "r²SCAN+rVV10", "program": "our DFT code", "energy_above_hull_meV_per_atom": 235, "magnetic_order": "none"}, "run_times": {"this_property": ["Our DFT code, r²SCAN+rVV10 single point with Bader charges (48 atoms, 96 k-points): 19 s on 16 vCPUs (AMD EPYC)."]}}